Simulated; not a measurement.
{"formula": "Y3Fe7Co2", "space_group": "R-3m", "property": "electric field gradients and quadrupole couplings", "method": {"name": "r²SCAN", "program": "dft", "known_error": "In our tests on 74 crystals, none a known magnet or with a U, 83 quadrupole couplings lay typically 10% from the measured ones, but small ones can be far off, and in four salts with nearly degenerate d orbitals Fe's Mössbauer splittings were mostly 1.6 to 3 times too large."}, "notes": ["The gradients are for atoms at rest. Vzz is the tensor's principal value of largest size. A coupling is the size of eQVzz/h, for the isotope's tabulated quadrupole moment Q (Stone, IAEA, INDC(NDS)-0833, 2021). A site's number counts its element's sites in the structure's order.", "The gradients are those of the magnetic state, whose order, uneven filling of the orbitals or slight distortion can give a site a gradient or an asymmetry that the structure's symmetry forbids. Where it makes a site's atoms differ, the largest is given. An NQR line leaves out the hyperfine field of that order, which would split it.", "The remaining notes are on the crystal's structure and ground state.", "r²SCAN puts the magnetic metals Cr, Fe and Co too low in energy beside many of their compounds, so one that has been made can seem unstable, most of all where that element is among its competing phases.", "r²SCAN can give a metal moments that are too large, or that the real one lacks, and can choose the wrong order."], "caution": "Some of these results are doubtful; see the notes after them.", "values": {"sites": {"Y1": {"Vzz_1e21_V_per_m2": 5.83, "asymmetry": 0.0}, "Y2": {"Vzz_1e21_V_per_m2": 0.1, "asymmetry": 0.0}, "Fe1": {"Vzz_1e21_V_per_m2": -4.54, "asymmetry": 0.0}, "Fe2": {"Vzz_1e21_V_per_m2": -5.66, "asymmetry": 0.41}, "Co": {"Vzz_1e21_V_per_m2": -8.4, "asymmetry": 0.0, "Vzz_axis": "along c", "isotope": "59Co", "quadrupole_coupling_size_MHz": 85.3, "highest_NQR_line_MHz": 18.3}}}, "structure": {"cell": {"a": 5.171, "c": 24.262}, "sites": [["Y", "3a", 0, 0, 0], ["Y", "6c", 0, 0, 0.1423], ["Fe", "3b", 0, 0, 0.5], ["Fe", "18h", 0.1658, 0.8342, 0.4132], ["Co", "6c", 0, 0, 0.3326]], "relaxed_in": "r²SCAN", "starting_structure": "a calculated one from the Alexandria database"}, "ground_state": {"method": "r²SCAN", "program": "dft", "energy_above_hull_meV_per_atom": 54, "magnetic_order": "ferrimagnetic"}, "notes_on_the_results": {"notes": ["By Löwdin's projections, Co's d orbitals hold 7.78 electrons, and dxy + dx²−y² − (dxz + dyz)/2 − dz² is −0.10, with z along the axis of Vzz. These counts move charge from anions to cations, so they compare only between sites with like neighbours, and to about 0.03 electron. A positive imbalance makes Vzz more positive, but uneven p orbitals, which aren't counted, often outweigh it.", "At Y1, Y2, Fe1 and Fe2, a coarser mesh of k-points may change the gradient by up to a quarter, or by 0.04 × 10²¹ V/m² where it is small."]}, "run_times": {"this_property": ["r²SCAN single point with electric field gradients, 2 runs (12 atoms, spin-polarised): 38 s (500 k-points) and 65 s (1,323 k-points) on 16 vCPUs (AMD EPYC).", "r²SCAN single point (12 atoms, 500 k-points, spin-polarised): 22 s on 16 vCPUs (AMD EPYC).", "Together these used 33 vCPU-minutes."]}}